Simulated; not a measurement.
{"formula": "Y2TiAl3", "space_group": "R-3m", "property": "magnetic ordering temperature, exchange couplings and magnons", "method": {"name": "r²SCAN linear response, with a classical Monte Carlo", "program": "The DFT code and UppASD 6.0.2"}, "notes": ["The spins are turned slightly, with all the electrons free to relax, and the energy is mapped on E = −Σ J e·e over pairs of unit vectors, so a positive J favours parallel spins.", "The Curie–Weiss temperature is much rougher than an ordering temperature, and can have the wrong sign where couplings compete.", "A coupling's neighbours are the number of such pairs that an atom of its first site has, on average."], "caution": "Some of these results are doubtful; see the notes after them.", "structure": {"cell": {"a": 5.674, "c": 13.544}, "sites": [["Y", "6c", 0, 0, 0.372], ["Ti", "3a", 0, 0, 0], ["Al", "9d", 0.5, 0, 0.5]], "relaxed_in": "r²SCAN", "starting_structure": "a calculated one from the Alexandria database"}, "values": {"neel_temperature_K": 194, "mean_field_temperature_K": 242, "curie_weiss_temperature_K": -241, "model_keeps_the_order": true, "magnon_bandwidth_meV": 246, "fastest_magnon_speed_km_per_s": 170, "slowest_magnon_speed_km_per_s": 85, "mean_spins_with_what_they_induce_μB": {"Ti": 0.65}, "chief_couplings": [{"pair": "Ti–Ti", "distance_Å": 5.58, "neighbours": 6, "spins": "opposed", "J_meV": -8.5}, {"pair": "Ti–Ti", "distance_Å": 5.67, "neighbours": 6, "spins": "parallel", "J_meV": -1.5}, {"pair": "Ti–Ti", "distance_Å": 7.96, "neighbours": 6, "spins": "opposed", "J_meV": -1.7}, {"pair": "Ti–Ti", "distance_Å": 9.61, "neighbours": 6, "spins": "parallel", "J_meV": 0.49}, {"pair": "Ti–Ti", "distance_Å": 11.16, "neighbours": 6, "spins": "parallel", "J_meV": 0.9}, {"pair": "Ti–Ti", "distance_Å": 12.52, "neighbours": 12, "spins": "parallel", "J_meV": 0.34}, {"pair": "Ti–Ti", "distance_Å": 14.87, "neighbours": 12, "spins": "parallel", "J_meV": -0.5}]}, "ground_state": {"method": "r²SCAN", "program": "dft", "energy_above_hull_meV_per_atom": 0, "magnetic_order": "antiferromagnetic"}, "notes_on_the_results": {"notes": ["The state that began with all its spins parallel has lost its moments, and lies 22 meV per spin above this order in r²SCAN, which is far less than parallel spins do in the model. So its spins don't follow the model, and none of these values can be relied on.", "In this calculation it is a metal. The moment on Y (0.11 μB) counts as induced, and not as a spin. Induced moments are by Hirshfeld's partitioning.", "All of one atom's couplings add up to: Ti +62.4 meV. In such a sum each counts as positive where it favours this order. The model fades them out between 12 and 24 Å, and each sum is of the faded ones, though the chief couplings are given whole. In the model, parallel spins lie 62 meV per spin above this order, with the structure held.", "In the model this order is stable against every small turn, so no spiral, canting or other order lies lower.", "Moments this small change their size as they turn, which the model leaves out, so the temperatures may be wrong by a factor of two or more.", "The magnons are from linear spin-wave theory without anisotropy. The higher magnons would be broadened by the electrons' spin flips. The model holds these small moments at a fixed size, so its magnons may be far off.", "The response is on a k-mesh of 392 points, with a smearing of 0.1 eV.", "A metal's distant couplings converge slowly. In our test on 142 metals of up to 16 atoms, by the force theorem, a k-mesh 1.5 times as fine, with the couplings faded out by 36 Å, changed the mean-field temperature by a median 1%. It changed those stiffnesses and magnon speeds that we would give as values by a median 3%, and one in ten by over 14%, and it reversed the order's stability against small turns in 9 of the metals.", "The remaining notes are on the crystal's structure and ground state.", "Only some starts reach its moments, and DFT often gives such a metal moments that the real one lacks, so this one's may not be real."]}, "run_times": {"this_property": ["r²SCAN single point (12 atoms, 64 k-points, spin-polarised, light settings): 9 s on 4 vCPUs (AMD EPYC).", "r²SCAN single point with exchange couplings (12 atoms, 392 k-points, spin-polarised): 8.3 min on 8 vCPUs (Intel Xeon).", "UppASD, classical Heisenberg Monte Carlo temperature scan with the model's ground state and spin waves (2 spins and 446 couplings per cell, supercells of some thousands of spins): 6.7 min on 2 vCPUs (Intel Xeon).", "Together these used 80 vCPU-minutes."]}}